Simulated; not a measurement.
{"formula": "Fe7Ir", "space_group": "P4/mmm", "property": "vacancy", "of": {"defect": "Fe vacancy", "site": ["Fe", "1b", 0, 0, 0.5], "charge": 0}, "method": {"name": "r²SCAN supercell, relaxed in a fixed cell", "program": "dft", "known_error": "In 25 pure metals the vacancy's energy was 0.3 eV from the measured one on average and up to 1.1 eV off; no alloy or metallic compound was checked, and of magnetic compounds only two oxides, whose O vacancies were 0.3 and 0.9 eV too high."}, "notes": ["It is in a ferromagnetic supercell of 64 atoms that repeats every 10.1 Å.", "In the compound the chemical potential of Fe is at most its element's, and wherever it is lower, the vacancy costs less by as much.", "An element's sites are numbered in the order in which the structure lists them.", "The values leave out spin–orbit coupling.", "The remaining notes are on the crystal's structure and ground state.", "The magnetic orders were compared without spin–orbit coupling, which is strong on Ir, and can change which is lowest.", "r²SCAN can give a metal moments that are too large, or that the real one lacks, and can choose the wrong order."], "values": {"formation_energy_with_its_atom_put_in_its_element_eV": 1.77, "the_same_with_no_atom_moved_eV": 2.16, "element_as": "ferromagnetic bcc Fe (space group Im-3m)", "change_of_net_moment_muB": -1.7}, "structure": {"cell": {"a": 4.107, "c": 5.793}, "sites": [["Fe", "1a", 0, 0, 0], ["Fe", "1b", 0, 0, 0.5], ["Fe", "1c", 0.5, 0.5, 0], ["Fe", "4i", 0, 0.5, 0.2444], ["Ir", "1d", 0.5, 0.5, 0.5]], "relaxed_in": "r²SCAN", "starting_structure": "a calculated one from the Open Quantum Materials Database"}, "ground_state": {"method": "r²SCAN", "program": "dft", "energy_above_hull_meV_per_atom": 0, "magnetic_order": "ferromagnetic"}, "notes_on_the_results": {"notes": ["Of the sites that DFT relaxed, the cheapest is Fe2.", "Relaxing moves the nearest atoms: 10 Fe by between 0.10 Å inwards and 0.04 Å outwards; 4 Ir by 0.04 Å outwards.", "A learned potential (PET-OMat) gave DFT its first guesses, and found no other low minimum by pushing the atoms around this vacancy. Also relaxed: Fe3, 0.36 eV higher (its largest move is Fe's 0.09 Å); Fe1, 0.37 eV higher (its largest move is Fe's 0.11 Å); Fe4, 0.42 eV higher (its largest move is Fe's 0.13 Å). That comparison is only on the relaxation's coarser k-points."]}, "run_times": {"this_property": ["The learned potential PET-OMat, relaxations of a supercell with a vacancy (63 atoms, 4 defect positions): 36 s on 16 vCPUs (Intel Xeon).", "r²SCAN relaxation in a fixed cell, 5 runs (3×3×3 k-mesh, spin-polarised, 4 steps): from 59 s to 2.9 min (both of those: 63 atoms) on 16 vCPUs (Intel Xeon), summing to 8.2 min.", "r²SCAN single point, 6 runs (spin-polarised): from 24 s (8 atoms, 1,536 k-points) to 3.6 min (63 atoms, 192 k-points) on 16 vCPUs, summing to 9.2 min.", "r²SCAN single point (8 atoms, 216 k-points, spin-polarised): 14 s on 4 vCPUs (Intel Xeon).", "Together these used 4.8 vCPU-hours.", "Its runs, timed or not, include those on the perfect crystal, but not any shared ones behind its element's energy."]}}